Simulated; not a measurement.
{"material": "P6₃/mmc Re(0001) on Pm-3m LaMg(111)", "family": "joints between two conductors", "design": {"substrate": "LaMg", "film": "Re", "fit": 1}, "method": "One abrupt interface between two stoichiometric slabs in vacuum, at 0 K, with the film strained to the substrate. Indices are on the axes of each space group's standard setting. Each crystal was relaxed beforehand in r²SCAN+rVV10 in VASP. The learned potential PET-MAD ranked its faces and endings, and with D3 chose the arrangement, and but for magnetic metals and some other magnets set the film's thinning and inner displacements and each slab's far face, which DFT holds as they are. r²SCAN+rVV10 in our DFT code (PAW, 480 eV, dipole correction) relaxed up to 6 Å on each side of the interface, and the same atoms of each slab alone, for up to three pairs of endings. The values are those of the pair with the highest work of separation less the cost of its two cuts, which is the potential's less what the bare slabs gain in DFT.", "check_against_measurements": {"summary": "The works were compared with published values for 30 pairs. The 6 pairs of solid elements, whose values rest on estimated surface energies, were 0.27 J/m² off (root mean square), but the 24 of a metal on a carbide, nitride or boride, mostly measured as liquid drops and then raised by 28% (the median by which the solid metals' calculated surface energies exceed their liquids' measured surface tensions), were 1.3 J/m² too high on average, and their differences hardly beat predicting none (1.15 against 1.26 J/m²). The work functions of 41 faces, nearly all of elements, were 0.31 eV off, and 0.11 eV too low on average. Works between other compounds, and the distance, are unchecked. About a fifth of the library was added after this comparison: most of its magnets, ordered alloys and semimetals, every crystal of over 24 atoms, and those with Pr, Nd or a noble gas.", "properties": {"work of separation": {"bar": "missed, with an error in a change of 1.18 J/m², against a bar of 0.45 and 1.44 for predicting no change", "least_change_taken_as_resolved": "1.45 J/m²"}, "contact potential": {"bar": "missed, with an error in a change of 0.41 eV, against a bar of 0.30 and 0.82 for predicting no change", "least_change_taken_as_resolved": "0.45 eV"}}}, "warnings": ["Nothing tests how far the two crystals would react in time, or whether this interface could be grown. Other faces, endings or oxygen contents can give very different values."], "caution": "Some of these results are doubtful; see the notes after them.", "substrate": {"formula": "LaMg", "space_group": "Pm-3m", "lattice_lengths_A": [3.963, 3.963, 3.963], "face": "(111)", "cells_in_the_ending": 1, "outer_planes_before_relaxing": "Mg, La at 1.1 Å, Mg at 2.3 Å", "on_the_relaxed_bare_face": "each element's outermost atom lies at a depth of 0.0 Å for Mg and 1.0 Å for La", "bare_work_function_eV": 3.41}, "film": {"formula": "Re", "space_group": "P6_3/mmc", "lattice_lengths_A": [2.751, 2.751, 4.448], "face": "(0001)", "cells_in_the_ending": 1, "outer_planes_before_relaxing": "Re, Re at 2.2 Å", "note": "The lattice lengths are the unstrained crystal's, and the bare levels the strained film's.", "bare_work_function_eV": 4.96}, "fit": "4 cells of Re(0001) on 1 of LaMg(111), with [1-210] along [10-1], in 27.2 Å² and 36 atoms; the film is strained by +1.9% and +1.9% in the plane and −1.1% along its normal", "values": {"work_of_separation_J_per_m2": 2.93, "shortest_distance_across_A": 2.7, "contact_potential_eV": 1.55}, "standard_errors": {"work_of_separation_J_per_m2": 0.02, "contact_potential_eV": 0.46, "shortest_distance_across_A": 0.09}, "definitions": {"work_of_separation_J_per_m2": "The energy to part the interface into two relaxed slabs, with the film still strained.", "shortest_distance_across_A": "The shortest distance between an atom of the substrate and one of the film.", "contact_potential_eV": "The film's work function less the substrate's, on the bare faces that join.", "standard_errors": "Rough allowances for tied endings, a field in a slab, charge in r²SCAN's bands or a semimetal's gap on the k-mesh. They aren't statistical, and leave out the method's own error."}, "search": ["the learned potential PET-MAD, with D3's dispersion, relaxed 32 placings of 2 pairs of endings, and has a work of separation of 3.14 J/m² for this one", "LaMg ends, before relaxing and in one cell of its face, in Mg, La at 1.1 Å, Mg at 2.3 Å", "Re ends, before relaxing and in one cell of its face, in Re, Re at 2.2 Å"], "other_endings": ["in the same DFT with LaMg ending in La, Mg at 1.1 Å, La at 2.3 Å, which ranks 0.02 J/m² behind: contact potential +2.46 eV and work of separation 2.90 J/m², with a bare work function of 2.49 eV for LaMg and Re–La nearest across (its joined cell's furthest atom, of La, moved 0.66 Å)", "another pair of endings ties with the first, in this ranking or in the potential's alone, so its values could have come first"], "bonding": "shortest distance across 2.70 Å (Re–Mg, the film's atom first); contacts within 1.17 times their covalent radii and 0.7 Å of both atoms' shortest: Re–Mg 22.1 per nm² at 2.70–3.09 Å, Re–La 3.7 per nm² at 2.74 Å", "structure": {"cell_A": [[5.605, 0.0, 0.0], [-2.803, 4.854, 0.0], [0.0, 0.0, 38.4]], "symbols": "La Mg La Mg La Mg La Mg La Mg La Mg Re Re Re Re Re Re Re Re Re Re Re Re Re Re Re Re Re Re Re Re Re Re Re Re", "substrate_atoms": 12, "positions_from_the_learned_potential_A": [[2.8, 4.84, 6.77], [-0.0, 3.22, 7.88], [2.8, 1.61, 8.87], [2.8, 4.85, 10.02], [-0.0, 3.23, 11.24], [2.8, 1.62, 12.33], [0.0, 0.0, 13.48], [-0.0, 3.24, 14.56], [2.8, 1.63, 15.51], [-2.74, 4.83, 18.06], [0.06, 3.21, 18.18], [2.86, 1.59, 18.58], [-1.34, 2.4, 31.63], [4.26, 0.78, 29.56], [-1.34, 2.4, 27.32], [4.26, 0.78, 25.15], [-1.36, 2.39, 22.93], [4.3, 0.77, 20.74], [0.06, 4.83, 31.63], [0.06, 3.21, 29.56], [0.06, 4.83, 27.32], [0.06, 3.21, 25.13], [0.06, 4.85, 22.93], [0.05, 3.21, 20.91], [1.46, 2.4, 31.63], [1.46, 0.78, 29.56], [1.46, 2.4, 27.32], [1.45, 0.78, 25.15], [1.48, 2.39, 22.93], [1.43, 0.77, 20.74], [-2.74, 4.83, 31.63], [2.86, 3.21, 29.56], [-2.74, 4.83, 27.32], [2.86, 3.21, 25.15], [-2.75, 4.83, 22.9], [2.86, 3.25, 20.74]], "relaxed_positions_A": [[2.8, 4.84, 6.77], [-0.0, 3.22, 7.88], [2.8, 1.61, 8.87], [2.8, 4.85, 10.02], [-0.0, 3.23, 11.24], [2.8, 1.62, 12.33], [0.0, 0.0, 13.48], [0.01, 3.23, 14.57], [2.82, 1.61, 15.62], [-2.76, 4.84, 18.18], [0.05, 3.22, 18.21], [2.86, 1.6, 18.69], [-1.36, 2.41, 31.68], [4.24, 0.8, 29.61], [-1.36, 2.41, 27.36], [4.25, 0.79, 25.23], [-1.38, 2.39, 22.94], [4.29, 0.77, 20.82], [0.04, 4.84, 31.68], [0.04, 3.22, 29.61], [0.04, 4.84, 27.36], [0.05, 3.22, 25.22], [0.05, 4.86, 22.94], [0.04, 3.22, 20.95], [1.44, 2.41, 31.68], [1.44, 0.8, 29.61], [1.44, 2.41, 27.36], [1.44, 0.79, 25.23], [1.47, 2.4, 22.94], [1.42, 0.77, 20.83], [-2.76, 4.84, 31.68], [2.84, 3.22, 29.61], [-2.76, 4.84, 27.36], [2.85, 3.22, 25.23], [-2.76, 4.84, 22.93], [2.85, 3.25, 20.83]], "largest_force_eV_per_A": 0.069}, "notes_on_the_results": {"warnings": ["The joined cell has rearranged, moving an atom of Mg in LaMg by 1.3 Å, and another search could end elsewhere."]}, "run_times": ["structure search with the learned potential PET-MAD and D3 (36 atoms): 112 s on 16 vCPUs (AMD EPYC).", "r²SCAN+rVV10 relaxation of a slab in our DFT code, 5 runs (12 to 36 atoms): 38 to 266 s each on 16 vCPUs (AMD EPYC, Intel Xeon).", "r²SCAN+rVV10 single point of a slab in our DFT code, 5 runs (12 to 36 atoms): 24 to 152 s each on 16 vCPUs (AMD EPYC, Intel Xeon)."]}